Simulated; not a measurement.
{"formula": "Mg48Si34O85(OH)62", "space_group": "Pm", "property": "the elastic constants, and the bulk, shear and Young's moduli", "method": {"name": "small strains, starting from the crystal as relaxed in r²SCAN+D4", "program": "our DFT code", "run_in": "r²SCAN+D4", "as_run": ["Our DFT code strained the relaxed crystal, in r²SCAN+D4."], "in_general": "The cell is strained slightly along each independent direction, its atoms are relaxed, and the elastic constants are read from the stresses, in the ground state's own method and magnetic order. The moduli are Hill's means for a dense polycrystal at 0 K. They say how a perfect crystal gives at first, and nothing of when it yields or breaks. Our DFT code, VASP or ABINIT gives the forces and stresses, and our own scripts fit the constants to them. Outside our DFT code they also relax the atoms, and they correct VASP's stress for its cutoff."}, "notes": ["Our DFT code strained the relaxed crystal, in r²SCAN+D4."], "caution": "Some of these results are doubtful; see the notes after them.", "structure": {"cell": {"a": 7.212, "b": 9.214, "c": 43.284, "beta": 91.2}, "sites": [["Mg", "1a", 0, 0, 0], ["Mg", "1a", -0.0008, 0, 0.2498], ["Mg", "1a", 0.0223, 0, 0.1247], ["Mg", "1a", 0.8232, 0, 0.6263], ["Mg", "1a", 0.8307, 0, 0.5017], ["Mg", "1a", 0.8549, 0, 0.7507], ["Mg", "1a", 0.9009, 0, 0.3765], ["Mg", "1a", 0.9304, 0, 0.8753], ["Mg", "1b", 0.0172, 0.5, 0.0623], ["Mg", "1b", 0.0168, 0.5, 0.1872], ["Mg", "1b", 0.822, 0.5, 0.5641], ["Mg", "1b", 0.8335, 0.5, 0.6885], ["Mg", "1b", 0.8515, 0.5, 0.4391], ["Mg", "1b", 0.8874, 0.5, 0.8131], ["Mg", "1b", 0.9537, 0.5, 0.3124], ["Mg", "1b", 0.9712, 0.5, 0.9376], ["Mg", "2c", -0.0089, 0.3343, 0.25], ["Mg", "2c", 0.0024, 0.3344, 1.0004], ["Mg", "2c", 0.0167, 0.1657, 0.0627], ["Mg", "2c", 0.0133, 0.1657, 0.1875], ["Mg", "2c", 0.0204, 0.3343, 0.1251], ["Mg", "2c", 0.8241, 0.3342, 0.626], ["Mg", "2c", 0.8245, 0.1658, 0.5637], ["Mg", "2c", 0.8333, 0.1657, 0.6882], ["Mg", "2c", 0.835, 0.3342, 0.5013], ["Mg", "2c", 0.852, 0.3344, 0.7504], ["Mg", "2c", 0.8607, 0.1658, 0.4389], ["Mg", "2c", 0.8877, 0.1664, 0.8125], ["Mg", "2c", 0.8977, 0.3343, 0.3759], ["Mg", "2c", 0.9307, 0.3355, 0.8753], ["Mg", "2c", 0.9571, 0.1658, 0.313], ["Mg", "2c", 0.9709, 0.1663, 0.9381], ["H", "1a", 0.1134, 0, 0.5455], ["H", "1a", 0.117, 0, 0.6674], ["H", "1a", 0.159, 0, 0.4239], ["H", "1a", 0.1622, 0, 0.7895], ["H", "1a", 0.2216, 0, 0.9146], ["H", "1a", 0.2412, 0, 0.2943], ["H", "1a", 0.2776, 0, 0.0394], ["H", "1a", 0.2842, 0, 0.1663], ["H", "1a", 0.5567, 0, 0.5856], ["H", "1a", 0.5745, 0, 0.7118], ["H", "1a", 0.5829, 0, 0.4576], ["H", "1a", 0.638, 0, 0.8361], ["H", "1a", 0.6692, 0, 0.3312], ["H", "1a", 0.6952, 0, 0.9607], ["H", "1a", 0.7231, 0, 0.2046], ["H", "1a", 0.7318, 0, 0.0828], ["H", "1b", 0.1106, 0.5, 0.6065], ["H", "1b", 0.1267, 0.5, 0.4846], ["H", "1b", 0.1324, 0.5, 0.7284], ["H", "1b", 0.1977, 0.5, 0.8528], ["H", "1b", 0.1859, 0.5, 0.3574], ["H", "1b", 0.2577, 0.5, 0.9761], ["H", "1b", 0.2679, 0.5, 0.2307], ["H", "1b", 0.2865, 0.5, 0.1028], ["H", "1b", 0.5606, 0.5, 0.6487], ["H", "1b", 0.5629, 0.5, 0.5222], ["H", "1b", 0.5985, 0.5, 0.7749], ["H", "1b", 0.6129, 0.5, 0.3939], ["H", "1b", 0.6631, 0.5, 0.8974], ["H", "1b", 0.6948, 0.5, 0.2651], ["H", "1b", 0.7208, 0.5, 0.0218], ["H", "1b", 0.7327, 0.5, 0.1437], ["H", "2c", 0.2228, 0.3276, 0.9147], ["H", "2c", 0.23, 0.3259, 0.2941], ["H", "2c", 0.2583, 0.1708, 0.9784], ["H", "2c", 0.2789, 0.3266, 0.0418], ["H", "2c", 0.2671, 0.1779, 0.2301], ["H", "2c", 0.283, 0.3241, 0.1672], ["H", "2c", 0.2864, 0.1746, 0.1046], ["H", "2c", 0.5642, 0.1767, 0.5213], ["H", "2c", 0.5572, 0.3246, 0.5839], ["H", "2c", 0.5602, 0.174, 0.6465], ["H", "2c", 0.5728, 0.3272, 0.7092], ["H", "2c", 0.5838, 0.3209, 0.4583], ["H", "2c", 0.5979, 0.1702, 0.7727], ["H", "2c", 0.6245, 0.1737, 0.3941], ["H", "2c", 0.6373, 0.3277, 0.8364], ["Si", "2c", 0.2065, 0.1656, 0.6068], ["Si", "2c", 0.2091, 0.3348, 0.5465], ["Si", "2c", 0.2128, 0.3343, 0.6671], ["Si", "2c", 0.2219, 0.1645, 0.4864], ["Si", "2c", 0.2285, 0.1655, 0.7274], ["Si", "2c", 0.2461, 0.3366, 0.4269], ["Si", "2c", 0.254, 0.3352, 0.7871], ["Si", "2c", 0.2979, 0.1648, 0.8466], ["Si", "2c", 0.2935, 0.1656, 0.3676], ["Si", "2c", 0.5621, 0.1649, 0.9033], ["Si", "2c", 0.5594, 0.3345, 0.3217], ["Si", "2c", 0.6027, 0.3353, 0.9628], ["Si", "2c", 0.6053, 0.1645, 0.2626], ["Si", "2c", 0.6244, 0.1655, 0.0225], ["Si", "2c", 0.6266, 0.3346, 0.203], ["Si", "2c", 0.6357, 0.3343, 0.0827], ["Si", "2c", 0.6365, 0.1656, 0.1429], ["O", "1a", -0.0193, 0, 0.5442], ["O", "1a", -0.0158, 0, 0.6673], ["O", "1a", 0.027, 0, 0.4208], ["O", "1a", 0.0296, 0, 0.7904], ["O", "1a", 0.0881, 0, 0.9145], ["O", "1a", 0.1082, 0, 0.2951], ["O", "1a", 0.1449, 0, 0.041], ["O", "1a", 0.1514, 0, 0.1674], ["O", "1a", 0.2902, 0, 0.605], ["O", "1a", 0.3072, 0, 0.4861], ["O", "1a", 0.3102, 0, 0.7243], ["O", "1a", 0.3664, 0, 0.8382], ["O", "1a", 0.3623, 0, 0.3733], ["O", "1a", 0.493, 0, 0.9117], ["O", "1a", 0.519, 0, 0.2658], ["O", "1a", 0.5528, 0, 0.1457], ["O", "1a", 0.5426, 0, 0.0259], ["O", "1a", 0.6895, 0, 0.5843], ["O", "1a", 0.7071, 0, 0.7101], ["O", "1a", 0.7159, 0, 0.4577], ["O", "1a", 0.7715, 0, 0.8362], ["O", "1a", 0.8023, 0, 0.3312], ["O", "1a", 0.8279, 0, 0.96], ["O", "1a", 0.8557, 0, 0.2065], ["O", "1a", 0.8646, 0, 0.0832], ["O", "1b", -0.0058, 0.5, 0.4826], ["O", "1b", -0.0003, 0.5, 0.7288], ["O", "1b", 0.0649, 0.5, 0.8521], ["O", "1b", 0.0529, 0.5, 0.3577], ["O", "1b", 0.1249, 0.5, 0.9777], ["O", "1b", 0.1348, 0.5, 0.231], ["O", "1b", 0.1538, 0.5, 0.1042], ["O", "1b", 0.2936, 0.5, 0.5452], ["O", "1b", 0.2957, 0.5, 0.6649], ["O", "1b", 0.3336, 0.5, 0.7824], ["O", "1b", 0.3315, 0.5, 0.4286], ["O", "1b", 0.48, 0.5, 0.3238], ["O", "1b", 0.5229, 0.5, 0.9677], ["O", "1b", 0.5421, 0.5, 0.206], ["O", "1b", 0.5527, 0.5, 0.0855], ["O", "1b", 0.6932, 0.5, 0.6472], ["O", "1b", 0.6957, 0.5, 0.5212], ["O", "1b", 0.7313, 0.5, 0.7732], ["O", "1b", 0.7459, 0.5, 0.3937], ["O", "1b", 0.7958, 0.5, 0.8984], ["O", "1b", 0.8267, 0.5, 0.2683], ["O", "1b", 0.8536, 0.5, 0.0217], ["O", "1b", 0.8655, 0.5, 0.1449], ["O", "1b", 0.9777, 0.5, 0.6058], ["O", "2c", -0.0144, 0.1661, 0.606], ["O", "2c", -0.0117, 0.3342, 0.5445], ["O", "2c", -0.008, 0.3336, 0.6674], ["O", "2c", 0.0015, 0.1653, 0.4831], ["O", "2c", 0.008, 0.1666, 0.7288], ["O", "2c", 0.0266, 0.3359, 0.4216], ["O", "2c", 0.0342, 0.3333, 0.79], ["O", "2c", 0.0768, 0.1717, 0.3587], ["O", "2c", 0.0802, 0.1674, 0.853], ["O", "2c", 0.0899, 0.3319, 0.9149], ["O", "2c", 0.0973, 0.3326, 0.2945], ["O", "2c", 0.1252, 0.1666, 0.978], ["O", "2c", 0.1345, 0.1688, 0.2308], ["O", "2c", 0.1459, 0.3326, 0.0413], ["O", "2c", 0.1501, 0.332, 0.1675], ["O", "2c", 0.1534, 0.1676, 0.1043], ["O", "2c", 0.291, 0.258, 0.578], ["O", "2c", 0.2932, 0.2416, 0.6381], ["O", "2c", 0.2984, 0.243, 0.5181], ["O", "2c", 0.3045, 0.2594, 0.6981], ["O", "2c", 0.3162, 0.2538, 0.4583], ["O", "2c", 0.3257, 0.2379, 0.7582], ["O", "2c", 0.3561, 0.2685, 0.8179], ["O", "2c", 0.3487, 0.2536, 0.399], ["O", "2c", 0.431, 0.2223, 0.8748], ["O", "2c", 0.4306, 0.233, 0.3425], ["O", "2c", 0.5021, 0.2693, 0.9319], ["O", "2c", 0.5098, 0.274, 0.2871], ["O", "2c", 0.5293, 0.2363, 0.9914], ["O", "2c", 0.5361, 0.23, 0.2292], ["O", "2c", 0.5465, 0.262, 0.0512], ["O", "2c", 0.5496, 0.2656, 0.1704], ["O", "2c", 0.5532, 0.2371, 0.111], ["O", "2c", 0.69, 0.3323, 0.5842], ["O", "2c", 0.6931, 0.1674, 0.647], ["O", "2c", 0.6969, 0.1681, 0.5212], ["O", "2c", 0.7058, 0.3327, 0.7098], ["O", "2c", 0.7162, 0.3311, 0.4579], ["O", "2c", 0.7309, 0.1664, 0.7729], ["O", "2c", 0.7571, 0.1673, 0.3943], ["O", "2c", 0.7701, 0.332, 0.8358], ["O", "2c", 0.7803, 0.1674, 0.8975], ["O", "2c", 0.7769, 0.329, 0.3301], ["O", "2c", 0.8228, 0.3333, 0.9604], ["O", "2c", 0.8251, 0.1636, 0.2675], ["O", "2c", 0.8451, 0.1664, 0.0216], ["O", "2c", 0.8472, 0.3349, 0.206], ["O", "2c", 0.8574, 0.1657, 0.1446], ["O", "2c", 0.8566, 0.3339, 0.0831]], "relaxed_in": "r²SCAN+D4", "starting_structure": "a measured one from the Crystallography Open Database"}, "values": {"bulk_modulus_in_GPa": null, "shear_modulus_in_GPa": null, "Young's_modulus_in_GPa": null}, "notes_on_the_results": {"notes": ["Stiffness: a strain of about 1% moves atoms by up to 0.18 Å, too far for the stresses to be taken as linear in it, so there are no reliable elastic constants. The crystal is very soft along that motion, or unstable. Atoms of the site O75 move furthest, one of them roughly along [1−20], under the strain ε₂ = +1%, ε₄ = −1.5% (x along a and y in the plane of a and b).", "A linear fit to the stresses all the same gives, in GPa, C₁₁ = 95.1, C₁₂ = 16.4, C₁₃ = 19.5, C₂₂ = 211, C₂₃ = 55.2, C₃₃ = 192, C₄₄ = 71.2, C₅₅ = 20.4, C₆₆ = 16.9, C₁₅ = 2.8, C₂₅ = 1.7, C₃₅ = 3.0, C₄₆ = −4.2 (atoms relaxed under strains of about 1%, x along a and y in the plane of a and b). Hill's mean of those gives a bulk modulus of 69.3 GPa and a shear modulus of 40.4 GPa. These numbers may be far off, and don't count as results."]}, "run_times": {"this_calculation": ["Our DFT code, r²SCAN+D4 relaxation in a fixed cell for the elastic constants, 9 runs (291 atoms, 12 k-points): from 9.4 min to 46 min (both of those: 6 steps) on 16 vCPUs, summing to 2.6 h."]}}